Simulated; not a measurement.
{"formula": "BeSe", "space_group": "P6_3mc", "property": "point defect", "of": {"defect": "interstitial Be"}, "method": {"name": "DD-RSH-CAM supercell at one k-point, with the atoms held where r²SCAN left them after a search in PBEsol, and corrected for its size", "program": "VASP 6.6.1, with our DFT code for the band gap and the permittivities, and pydefect 0.10.1 for the correction"}, "notes": ["Charges from +2 to −4 were calculated, in a supercell of 56 atoms whose images lie 9.6 Å apart. There, at one mean-value k-point, away from Γ, VASP relaxed 19 defect structures with PBEsol, and then, with r²SCAN, the best at each charge that the defect held. A relaxation stops, often at its first step in the second functional, once it is predicted to gain under 4 meV more in the first or 8 meV in the second, and that gain is counted. One that runs out of steps may have up to 50 meV left. The size correction (after Kumagai and Oba) uses a static permittivity of 7.3 to 7.7 by axis.", "Each charge's spin was chosen at a k-point that splits degenerate levels, and in PBEsol unless another came close there, so a higher one may be the true one. Only the nearest neighbours are listed, so longer bonds may be left out.", "The remaining notes are on the crystal's structure and ground state.", "The gap in r²SCAN is typically 20 to 30% too narrow, by our tests."], "caution": "Some of these results are doubtful; see the notes after them.", "values": {"host_band_gap_eV": 4.57, "stable_charges": [2, 1, 0, -2, -3], "further_charges_may_be_stable": true, "transition_levels": [{"charges": "+2/+1", "above_valence_band_eV": 1.98, "below_conduction_band_eV": 2.59}, {"charges": "+1/0", "above_valence_band_eV": 2.7, "below_conduction_band_eV": 1.87}, {"charges": "0/-2", "above_valence_band_eV": 3.82, "below_conduction_band_eV": 0.76}, {"charges": "-2/-3", "above_valence_band_eV": 4.57, "below_conduction_band_eV": 0.0}]}, "structure": {"cell": {"a": 3.64, "c": 6.004}, "sites": [["Be", "2b", "1/3", "2/3", 0], ["Se", "2b", "1/3", "2/3", 0.3738]], "relaxed_in": "r²SCAN", "starting_structure": "a calculated one from the Alexandria database"}, "ground_state": {"method": "r²SCAN", "program": "our DFT code", "energy_above_hull_meV_per_atom": 7, "magnetic_order": "none"}, "notes_on_the_results": {"notes": ["VASP then ran DD-RSH-CAM on seven of the defect's structures and on the perfect cell, with the atoms held. Those are the states that were stable in r²SCAN or might become so, and the hybrid hasn't tested any other charge. The valence-band top is the perfect cell's highest level, moved by r²SCAN's step from its k-point to the true top, and the gap of 4.6 eV is DD-RSH-CAM's by our DFT code. DD-RSH-CAM's share of exact exchange falls from 100% at short range to 18% at long range, which is the inverse of the crystal's electronic permittivity, and is half way between at 0.4 Å.", "As the Fermi level rises through the gap, the defect's charge goes from +2 to +1, then 0, then −2, then −3. (+2/+1) lies 1.98 eV above the valence-band top and 2.59 eV below the conduction-band bottom. (+1/0) lies 2.70 eV above the valence-band top and 1.87 eV below the conduction-band bottom. (0/−2) lies 3.82 eV above the valence-band top and 0.76 eV below the conduction-band bottom. It takes more than one electron at once, but there the charge −1 lies 0.06 eV higher, so near that a negative U isn't shown. (−2/−3) lies 4.57 eV above the valence-band top and 0.00 eV below the conduction-band bottom.", "Counting from the valence-band top, the study from r²SCAN's energies, in HSE06's gap of 4.1 eV, has (+2/+1) at 1.62 eV; (+1/0) at 2.42 eV; (0/−1) at 3.51 eV; (−1/−2) at 3.53 eV. That puts (+2/+1) 2.50 eV, (+1/0) 1.70 eV, (0/−1) 0.61 eV and (−1/−2) 0.59 eV below HSE06's conduction-band bottom.", "At a charge of +2, it has 6 Se at 2.34 to 2.79 Å and 3 Be at 2.44 to 2.47 Å. At a charge of +1, with one unpaired electron and 51% of the atoms' spin on one Be, it has 3 Se at 2.25 Å and 6 Be at 2.54 to 2.67 Å. At a charge of 0, it has 6 Be at 2.12 to 2.57 Å and 3 Se at 2.17 to 2.21 Å, and 2 Be atoms have moved 0.7 to 0.8 Å towards it. At a charge of −2, it has 5 Be at 2.05 to 2.29 Å and 2 Se at 2.10 to 2.30 Å, and 3 Be atoms have moved 0.9 to 1.0 Å towards it. At a charge of −3, with one unpaired electron and 54% of the atoms' spin on two Be, it has 5 Be at 2.03 to 2.22 Å and 1 Se at 2.07 Å, and 3 Be atoms have moved 1.0 to 1.1 Å towards it.", "That near the conduction-band bottom, and at so high a charge, (−2/−3) may not lie in the gap at all, given the error of the correction for the cell's size. At a charge of −2 or −3 the defect has more electrons than its kind usually holds. The extra electrons may be trapped on the host's atoms beside it, and no run shows whether they would be lower if trapped far away.", "The remaining notes are on the crystal's structure and ground state.", "The crystal lies 7 meV per atom above another structure of this formula, one from the Materials Project in space group F-43m."], "on_the_method": {"known_error": "This sort of defect wasn't checked systematically, but donors' levels deeper than 0.1 eV were 0.4 eV from measured ones on average, and anion vacancies' 0.2 eV."}}, "run_times": {"this_property": ["Our DFT code, r²SCAN DFPT permittivity and Born charges with their ground state (4 atoms, 196 k-points, further k-points of its own for the field's response): 13 s on 4 vCPUs (AMD EPYC).", "Our DFT code, RPA@r²SCAN dielectric matrix at one q-point with its ground state (4 atoms, 18 k-points, 618 empty bands, 150 eV screening cutoff): 27 s on 4 vCPUs (Intel Xeon).", "Our DFT code, DD-RSH-CAM single point (4 atoms, 75 k-points): 11 s on 16 vCPUs (Intel Xeon).", "Our DFT code, DD-RSH-CAM's screened stand-in single point with band energies (4 atoms, 75 k-points, bands at 4 k-points): 17 s on 16 vCPUs (Intel Xeon).", "Our DFT code, r²SCAN single point (4 atoms, 196 k-points): 4 s on 4 vCPUs (Intel Xeon).", "Our DFT code, HSE06 single point with band energies (4 atoms, 75 k-points, bands at 4 k-points): 7 s on 16 vCPUs (AMD EPYC).", "Our DFT code, r²SCAN single point with band energies (4 atoms, 320 k-points, bands at 4 k-points): 4 s on 4 vCPUs (Intel Xeon).", "Our DFT code, r²SCAN DFPT Γ-point phonons, permittivity and Born charges with their ground state (4 atoms, 196 k-points, further k-points of its own for the field's response): 19 s on 4 vCPUs (AMD EPYC).", "pydefect, finite-size charge corrections, 28 runs: 2 to 3 s each on 4 vCPUs, summing to 57 s.", "Its runs, timed or not, include those on the perfect crystal, and the semilocal search for the defect's structures."]}}